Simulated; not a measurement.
{"formula": "K3CaCr2Cl9", "space_group": "P-3m1", "property": "plasma frequency and Fermi velocity", "method": {"name": "r²SCAN+U+rVV10 (U = 1 eV on Cr)", "program": "The DFT code and BoltzTraP2 26.3.1", "known_error": "In our tests on 28 metals, its plasma frequencies missed the measured ones by 13% in the median and were mostly too high, most of all in the magnets Fe and FeSn, at 1.7 and 2.6 times the measured."}, "notes": ["BoltzTraP2 interpolated the bands from 3186 irreducible k-points. The sums over the Fermi surface are at 300 K, without spin–orbit coupling. The plasma frequency is Drude's, unscreened. All electrons are taken to have one mean free path λ, which isn't calculated. Correlations that make electrons heavier are left out.", "These figures depend on the U, and this method can leave a real Mott insulator metallic.", "These are the figures of the magnetic order that is given, and can change much with that order.", "The remaining notes are on the crystal's structure and ground state.", "r²SCAN+U+rVV10 can choose the wrong magnetic order, or give one to a crystal that really has none."], "caution": "Some of these results are doubtful; see the notes after them.", "structure": {"cell": {"a": 7.119, "c": 8.787}, "sites": [["K", "1a", 0, 0, 0], ["K", "2d", "1/3", "2/3", 0.3211], ["Ca", "1b", 0, 0, 0.5], ["Cr", "2d", "1/3", "2/3", 0.8438], ["Cl", "3e", 0.5, 0, 0], ["Cl", "6i", 0.1719, 0.8281, 0.6793]], "relaxed_in": "r²SCAN+U+rVV10 (U = 1 eV on Cr)", "starting_structure": "a calculated one from the Alexandria database"}, "values": {"plasma_frequency_eV": 0.32, "rms_fermi_velocity_1e5_m_per_s": 1.73, "resistivity_times_mean_free_path_1e-16_ohm_m2": 861, "lowest_plasma_frequency_eV": 0.1, "highest_plasma_frequency_eV": 0.38, "resistivity_times_mean_free_path_along_best_axis_1e-16_ohm_m2": 599, "resistivity_times_mean_free_path_along_worst_axis_1e-16_ohm_m2": null, "spin_polarisation_of_current_percent": 100}, "ground_state": {"method": "r²SCAN+U+rVV10", "program": "dft", "energy_above_hull_meV_per_atom": 62, "magnetic_order": "ferromagnetic", "kind_of_order_is_decided_in_this_method": false}, "notes_on_the_results": {"notes": ["The plasma frequency is 0.38 eV in the ab plane and 0.10 along c, with a root mean square of 0.32.", "The resistivity times λ is 599 × 10⁻¹⁶ Ω m² in the ab plane and 6900 along c, with a harmonic mean of 861. A product of over 999 isn't given as a value, since it is only rough, and the k-mesh's noise can make it far too low.", "The mean plasma frequency is 0.32 eV for the majority spin and 0.00 eV for the minority spin, which add in squares. In these sums the two spins have 0.03 and 0.00 states per eV and atom. With one relaxation time, the current's spin polarisation is 100%, in favour of the majority spin.", "A plasma frequency under 0.2 eV may be mostly the k-mesh's noise.", "In this method it has few carriers, whose number rests on a slight overlap of the bands, so these figures are only rough.", "The remaining notes are on the crystal's structure and ground state.", "The magnetic order is undecided, since the lowest states are too close to rank with confidence.", "The Cr ions lie on a symmetry axis and, by a rough count from the net moment, may have their d level partly filled, and no run started from a Jahn–Teller distortion that alternates from ion to ion. So r²SCAN+U+rVV10 could have missed a gap that needs such a distortion, or an order of the orbitals or charges.", "The crystal comes out as a metal with its U, which suits insulators: a U favours moments, and an order of charges or orbitals that would open a gap can be missed."]}, "run_times": {"this_property": ["r²SCAN+U+rVV10 single point with band energies, 15 runs (15 atoms, 288 k-points, spin-polarised): from 40 s (bands at 31 k-points) to 4.9 min (bands at 796 k-points) on 16 vCPUs, summing to 25 min.", "BoltzTraP2, band interpolation and Boltzmann transport, 5 runs (15 atoms, 3 bands): from 2 s (31 irreducible k-points) to 8 s (1,117 irreducible k-points) on 4 vCPUs (Intel Xeon), summing to 16 s.", "BoltzTraP2, band interpolation and Boltzmann transport (15 atoms, 3 bands, 3,186 irreducible k-points): 50 s on 32 vCPUs (AMD EPYC).", "Together these used 7.2 vCPU-hours."]}}